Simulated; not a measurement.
{"formula": "BaAl4Te7", "space_group": "Pc", "property": "spin–orbit splittings at the band edges", "method": {"name": "r²SCAN with spin–orbit coupling", "program": "dft", "known_error": "In our tests on 11 semiconductors with no atom heavier than tellurium, r²SCAN's split-off energies were typically 5% under the measured ones (in Carrier and Wei, arXiv:cond-mat/0403409), while its gaps are usually too narrow, and its spin splittings have had only one test against measurement (Sakano et al., arXiv:1205.3005)."}, "notes": ["The bands, and so the gap, were made self-consistent with spin–orbit coupling, with no atom moved.", "Coordinates of k are in the reciprocal axes of the conventional cell.", "The remaining notes are on the crystal's structure and ground state.", "The gap in r²SCAN+rVV10 is typically 20 to 30% too narrow, by our tests.", "With spin–orbit coupling a gap in r²SCAN+rVV10 is usually too narrow, so it needn't be nearer the real one than the gap without."], "caution": "Some of these results are doubtful; see the notes after them.", "structure": {"cell": {"a": 8.322, "b": 7.109, "c": 15.962, "beta": 121.34}, "sites": [["Ba", "2a", 0, 0.1745, 0], ["Al", "2a", 0.0797, 0.3385, 0.3267], ["Al", "2a", 0.33, 0.1393, 0.8243], ["Al", "2a", 0.5588, 0.3281, 0.308], ["Al", "2a", 0.5788, 0.487, 0.0493], ["Te", "2a", 0.0012, 0.0114, 0.78], ["Te", "2a", 0.2392, 0.4859, 0.7427], ["Te", "2a", 0.2533, 0.3973, 0.5125], ["Te", "2a", 0.4503, 0.0096, 0.2171], ["Te", "2a", 0.5817, 0.1333, 0.0108], ["Te", "2a", 0.7528, 0.4773, 0.7466], ["Te", "2a", 0.7918, 0.3413, 0.4964]], "relaxed_in": "r²SCAN+rVV10", "starting_structure": "a calculated one from the Open Quantum Materials Database"}, "values": {"r²SCAN_gap_without_the_coupling_eV": 2.08, "r²SCAN_gap_with_the_coupling_eV": 1.89, "valence_top_at": "near k = (0, 0.04, 0)", "conduction_bottom_at": "Γ", "valence_spin_splitting_meV": 15, "valence_spin_splitting_coefficient_α_eV_Å": 0.26, "conduction_spin_splitting_meV": 0, "conduction_spin_splitting_coefficient_α_eV_Å": 0.3}, "ground_state": {"method": "r²SCAN+rVV10", "program": "dft", "energy_above_hull_meV_per_atom": 28, "magnetic_order": "none"}, "notes_on_the_results": {"notes": ["Without the coupling, the valence edge at Γ has three levels within 113 meV. With it, the second pair of levels there lies 77 meV lower than the first, and the third 220 meV lower. The closest fit to one threefold level has a split-off energy of 163 meV. That doesn't count as a value, since without the coupling another level lies only 103 meV beyond them, and may be among those pairs.", "Without the coupling, the conduction edge isn't a threefold level that lies clear of the other bands, so it gets no split-off energy.", "Spins at the valence edge: the band's two branches lie 15 meV apart. The edge lies 0.037 Å⁻¹ from Γ, where time reversal makes them meet, and 3.3 meV higher than the band there. Near Γ they part by 2αk, with a linear coefficient α of 0.26 eV Å along [0 1 0], 0.08 roughly along [1 0 0], and next to nothing at right angles to both. The spins mix Rashba's pattern with Dresselhaus's. Their component along any one axis makes up at most 87% of their squared length, with each direction of k weighted by its splitting squared. Rashba's pattern makes up 31% of the spins' squared length, with the same weights.", "Spins at the conduction edge: the band's two branches lie within 1 meV of each other. Near Γ they part by 2αk, with a linear coefficient α of 0.30 eV Å roughly along [1 0 0], 0.14 along [0 1 0], and next to nothing at right angles to both. The spins circle round the point at right angles to k, in Rashba's pattern. Their component along any one axis makes up at most 82% of their squared length, with each direction of k weighted by its splitting squared. Rashba's pattern makes up 89% of the spins' squared length, with the same weights.", "The remaining notes are on the crystal's structure and ground state.", "The ground state's band edges weren't searched for again with spin–orbit coupling, so its gap with that may be too wide."]}, "run_times": {"this_property": ["r²SCAN single point (24 atoms, 18 k-points): 32 s on 4 vCPUs (Intel Xeon).", "r²SCAN single point (24 atoms, 48 k-points): 18 s on 16 vCPUs (AMD EPYC).", "r²SCAN single point with band energies, 2 runs (24 atoms, 18 k-points): 13 s (bands at 5 k-points) and 28 s (bands at 44 k-points) on 16 vCPUs (AMD EPYC).", "r²SCAN+SOC single point with band energies (24 atoms, 18 k-points, with a search for the band edges over many further k-points): 2.6 min on 16 vCPUs (AMD EPYC).", "Together these used 59 vCPU-minutes."]}}